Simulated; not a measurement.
{"formula": "Ba2VO(PO4)2", "space_group": "C2/c", "property": "magnetic ordering temperature, exchange couplings and magnons", "method": {"name": "r²SCAN+U (U = 1 eV on V) fit to collinear orders' energies, with a classical Monte Carlo", "program": "The DFT code and UppASD 6.0.2", "known_error": "On oxides and fluorides with a U it was mostly too low, and came within a quarter of the measured ordering temperature for 7 of 9 in our first test but only 1 of 11 in a second, where it gave 0.1 to 2 times the measured one, and it was far too high for a ferromagnetic iodide."}, "notes": ["These values belong to the calculated collinear order, which may well not be the real one, and another order would have others.", "The couplings are from the energies of collinear orders, with the relaxed crystal held. 15 runs were made, in cells of up to 56 atoms. The k-meshes have 12 to 24 points.", "The model leaves out anisotropy, which can hold a collinear order against a small gain.", "The Curie–Weiss temperature is much rougher than an ordering temperature, and can have the wrong sign where couplings compete.", "A coupling's neighbours are the number of such pairs that an atom of its first site has, on average.", "With the same couplings, quantum spins S would have mean-field and Curie–Weiss temperatures (S + 1)/S times as large as these classical ones.", "With a U the couplings and magnons may still be too strong. Classical spins order too low, which can hide that in the temperature.", "The remaining notes are on the crystal's structure and ground state.", "A measured crystal that otherwise matches it is reported with a distortion to a lower symmetry, which the calculated one lacks.", "r²SCAN+U can choose the wrong magnetic order, or give one to a crystal that really has none.", "A U can give moments to a compound with one d electron that really has none, as it does the metal SrVO₃, and VO₂, whose ions really pair."], "caution": "Some of these results are doubtful; see the notes after them.", "structure": {"cell": {"a": 17.633, "b": 5.482, "c": 9.453, "beta": 110.28}, "sites": [["Ba", "8f", 0.1628, 0.0183, 0.3271], ["V", "4e", 0, 0.5654, 0.25], ["P", "8f", 0.1306, 0.4687, 0.5743], ["O", "4e", 0, 0.8626, 0.25], ["O", "8f", 0.0557, 0.4008, 0.4351], ["O", "8f", 0.1037, 0.4867, 0.7149], ["O", "8f", 0.1693, 0.2901, 0.0581], ["O", "8f", 0.1909, 0.2571, 0.6016]], "relaxed_in": "r²SCAN+U (U = 1 eV on V)", "starting_structure": "a measured one from the Crystallography Open Database"}, "values": {"curie_temperature_K": null, "mean_field_temperature_K": null, "curie_weiss_temperature_K": 1.6, "model_keeps_the_order": false, "magnon_bandwidth_meV": null, "mean_spins_with_what_they_induce_μB": {"V": 1.0}, "chief_couplings": [{"pair": "V–V", "distance_Å": 4.78, "neighbours": 2, "J_meV": 0.21}, {"pair": "V–V", "distance_Å": 5.48, "neighbours": 2, "J_meV": 0.0}, {"pair": "V–V", "distance_Å": 6.71, "neighbours": 2, "J_meV": 0.0}, {"pair": "V–V", "distance_Å": 9.12, "neighbours": 2, "J_meV": 0.0}]}, "ground_state": {"method": "r²SCAN+U", "program": "dft", "energy_above_hull_meV_per_atom": 0, "magnetic_order": "ferromagnetic", "kind_of_order_is_decided_in_this_method": false}, "notes_on_the_results": {"notes": ["They are fitted to E = −Σ J e·e over pairs of unit vectors, so a positive J favours parallel spins. There are 6 couplings, out to 9.2 Å, which take in those of longer bonds. Of the couplings, 2 are too small to tell from none, and taken as none. The fit has no separate term for one bond within that reach. The fit misses the energies by 0.00 meV per spin, where those energies span 0.42 meV per spin.", "All of one atom's couplings add up to: V +0.42 meV.", "Cooled in UppASD, the model ends in another collinear order, under 0.01 meV per spin below this order. That gain is 1.1% of the cooled state's energy. In that state the V–V pairs at 9.12 Å that are parallel in this order have a mean cosine of −1.00.", "In a classical Monte Carlo (UppASD) the cooled state orders at 0.27 K, against 1.6 K in mean field. Since that state isn't the collinear order that was calculated, neither of its temperatures is given as a value. Its couplings of over a twentieth of the strongest join the spins only into chains. The Monte Carlo's figure then rests on what little holds the order together, and on the shape of the sample that was simulated, so it isn't given as a value. Whether and where the real crystal orders would also depend on quantum fluctuations and on the anisotropy, which is left out.", "The remaining notes are on the crystal's structure and ground state.", "The crystal's relaxation began in space group C2 with 28 atoms in the primitive cell, and ended within 0.03 Å of the higher symmetry of space group C2/c.", "The magnetic order is undecided, since the lowest states are too close to rank with confidence."]}, "run_times": {"this_property": ["r²SCAN+U single point, 15 runs (spin-polarised): from 12 s (28 atoms, 24 k-points) to 72 s (56 atoms, 12 k-points) on 16 vCPUs, summing to 11 min.", "UppASD, classical Heisenberg Monte Carlo temperature scan with the model's ground state (2 spins and 8 couplings per cell, supercells of some thousands of spins): 32 s on 16 vCPUs (AMD EPYC).", "Together these used 3.0 vCPU-hours."]}}